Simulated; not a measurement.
{"formula": "ErS2", "space_group": "P2_1/c", "property": "band gap under pressure", "method": {"name": "r²SCAN, from cells of slightly less and more volume with the shape and atoms relaxed, at 0 K", "program": "our DFT code", "known_error": "In our tests of r²SCAN on nine mostly stiff crystals without moments, the gap's dE/d ln V was on average 1.0 eV from the measured one and its dE/dP 7 meV per GPa, though a soft crystal's error per GPa can be many times that; none of those tests used our PAW files with 4f in the core."}, "notes": ["With 4f held in the core, the band edges are those of the other electrons, and the real crystal may have a 4f level between them.", "The remaining notes are on the crystal's structure and ground state.", "A real form can lie above another if it is made at high pressure or temperature. DFT can also misrank two forms, as r²SCAN puts rutile above anatase, and hcp Co above bcc.", "Er is calculated as trivalent, with its 4f electrons held in the core, so their moment and levels are left out. Its PAW file is pslibrary's, regenerated with an added f projector that was set by agreement with VASP."], "caution": "The crystal's structure or ground state is in some doubt; see the notes after the results.", "structure": {"cell": {"a": 7.81, "b": 3.86, "c": 7.78, "beta": 90.14}, "sites": [["Er", "4e", 0.2251, 0.2115, 0.3707], ["S", "4e", 0.1308, 0.7379, 0.1257], ["S", "4e", 0.4964, 0.6629, 0.3883]], "relaxed_in": "r²SCAN", "starting_structure": "a calculated one from the Materials Project"}, "values": {"gap_slope_with_pressure_meV_per_GPa": -54.2, "gap_slope_with_log_volume_eV": 4.84, "least_direct_gap_slope_with_log_volume_eV": 3.67, "hydrostatic_bulk_modulus_GPa": 89.1}, "ground_state": {"method": "r²SCAN", "program": "our DFT code", "energy_above_hull_meV_per_atom": 29, "band_gap_eV": 0.67, "magnetic_order_without_4f_moments": "none"}, "notes_on_the_results": {"notes": ["With 2% less and more volume (steps of 0.02 in ln V), and the shape and atoms relaxed, the pressure changes by +1.87 and −1.69 GPa, which is a bulk modulus of 89.1 GPa. Each 1% of volume changes a by 0.26%, b by 0.35% and c by 0.39%, and the angles too.", "The r²SCAN gap changes by −97 meV when squeezed and by +96 meV when stretched, so dE/d ln V is 4.84 eV and dE/dP is −54.2 meV per GPa.", "The least direct gap changes by −73 meV when squeezed and by +74 meV when stretched, so its dE/d ln V is 3.67 eV and its dE/dP is −41.2 meV per GPa.", "The remaining notes are on the crystal's structure and ground state.", "Another structure of this formula, one from OQMD in space group C2/m, lies 21 meV per atom below the crystal.", "At its size, the gap in r²SCAN is typically 20 to 40% too narrow, by our tests, and can be under half the real one."]}, "run_times": {"this_property": ["Our DFT code, r²SCAN relaxation in a fixed cell, 9 runs (12 atoms, 160 k-points): from 7 s (3 steps) to 23 s (5 steps) on 16 vCPUs (AMD EPYC), summing to 2.3 min.", "Our DFT code, r²SCAN single point with band energies, 2 runs (12 atoms, 90 k-points): 16 s (bands at 45 k-points) and 17 s (bands at 46 k-points) on 4 vCPUs (AMD EPYC).", "Our DFT code, r²SCAN single point with band energies (12 atoms, 90 k-points, bands at 59 k-points): 9 s on 16 vCPUs (AMD EPYC).", "Together these used 41 vCPU-minutes."]}}